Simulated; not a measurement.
{"formula": "MnRuPt6", "space_group": "C2/m", "property": "magnetic ground state among collinear orders", "method": {"name": "r²SCAN", "program": "dft", "known_error": "On metals of V to Ni other than oxides and halides in our tests, it told rightly whether a magnet has a net moment or is an antiferromagnet in 82 of 96, made strong magnets' net moments 14% too large on average, and gave moments to 13 of 22 that have no magnetic order. Its competing phases and elements may have used any of our builds. Put on one zero, their energies agreed within 0.13 meV per atom in nine of ten, but about one magnetic run in fifty ended in another state."}, "notes": ["The moments are spins alone, and a site's is that within a sphere whose radius is about 0.4 of its atom's shortest bond.", "A label such as Pt1 counts that element's sites, in the structure's order.", "The values with spin–orbit coupling rest on a further run, with no atom moved and the spins started along c. All the others leave it out.", "Plain r²SCAN's moments in the antiferromagnetic metals that we tested were about right where the measured ones are large, but 1 to 2 μB too high where those are about 2 μB or less. Plain r²SCAN also gives moments, small or large, to many metals that have no magnetic order.", "The magnetic orders were compared without spin–orbit coupling, which is strong on Ru, and can change which is lowest."], "caution": "Some of these results are doubtful; see the notes after them.", "structure": {"cell": {"a": 8.768, "b": 3.915, "c": 7.82, "beta": 116.58}, "sites": [["Mn", "2a", 0, 0, 0], ["Ru", "2c", 0, 0, 0.5], ["Pt", "4i", 0.2509, 0, 0.3751], ["Pt", "4i", 0.2486, 0, 0.8748], ["Pt", "4i", 0.5001, 0, 0.2487]], "relaxed_in": "r²SCAN", "starting_structure": "a calculated one from the Alexandria database"}, "values": {"magnetic_order": "antiferromagnetic", "kind_of_order_is_decided_in_this_method": true, "net_moment_μB_per_formula_unit": 0.0, "site_moments_μB": {"Mn": [4.02, -4.02], "Ru": [1.64, -1.64], "Pt1": [0.09, -0.09, 0.0], "Pt2": [0.08, -0.08, 0.0], "Pt3": [0.1, -0.1]}, "with_spin_orbit": {"sizes_of_spin_moments_μB": {"Mn": 4.01, "Ru": 1.5}}, "without_it_on_the_same_k_points": {"sizes_of_spin_moments_μB": {"Mn": 4.02, "Ru": 1.66}}, "list_of_orders": [{"order": "the ground state's order (spins opposed in all of the Mn–Ru pairs at 3.92 Å, none of the Mn–Mn pairs at 3.93 Å, half of the Mn–Ru pairs at 4.79 Å and half of the Mn–Mn pairs at 4.80 Å)", "energy_meV_per_magnetic_atom": -65}, {"order": "spins opposed in all of the Mn–Ru pairs at 3.92 Å, none of the Mn–Mn pairs at 3.93 Å, none of the Mn–Ru pairs at 4.79 Å and all of the Mn–Mn pairs at 4.80 Å", "energy_meV_per_magnetic_atom": -53}, {"order": "spins opposed in none of the Mn–Ru pairs at 3.92 Å, all of the Mn–Mn pairs at 3.93 Å, half of the Mn–Ru pairs at 4.79 Å and half of the Mn–Mn pairs at 4.80 Å", "energy_meV_per_magnetic_atom": -51}, {"order": "Mn opposed to Ru (spins opposed in all of the Mn–Ru pairs at 3.92 Å, none of the Mn–Mn pairs at 3.93 Å, all of the Mn–Ru pairs at 4.79 Å and none of the Mn–Mn pairs at 4.80 Å)", "energy_meV_per_magnetic_atom": -46}, {"order": "parallel spins", "energy_meV_per_magnetic_atom": 0}]}, "ground_state": {"method": "r²SCAN", "program": "dft", "energy_above_hull_meV_per_atom": 63}, "notes_on_the_results": {"notes": ["By their coarse meshes of k-points, the list's energies can be several meV off.", "Spins are opposed in all of the Mn–Ru pairs at 3.91 Å and in none of the Mn–Mn pairs at 3.92 Å. The spins form (1 0 −2) layers 2.0 Å apart, two up and two down.", "This is the lowest state found from 11 collinear starts. The list's distances and energies, per Mn or Ru atom, are from rougher runs with fewer k-points, on the structure relaxed from parallel spins. With the two compared states relaxed and with the full k-points, this state lies 66 meV per Mn or Ru atom below parallel spins. The list leaves out further states, from −29 up."]}}